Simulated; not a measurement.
{"formula": "C17H15NO3", "space_group": "P-1", "property": "Bader charges", "method": {"name": "r²SCAN+rVV10, with Bader's analysis of the density", "program": "our DFT code", "known_error": "In our tests on over 100 crystals, our DFT code's and VASP's mean charges of an element differed by 0.01 e in the median, and by about 0.3 e at most, in perchlorates, where our DFT code's match a calculation with all the electrons."}, "notes": ["Sites are numbered by element in the order of the structure's list, and are given only where an element's atoms differ by 0.05 e or more.", "A Bader charge is not an oxidation state: in a salt it's usually smaller, and in an alloy it also counts how the atoms share the space.", "Our own script averages the atoms' charges, and gives any maximum of the density on a bond between two like atoms of a non-metal or metalloid to those atoms.", "The remaining notes are on the crystal's structure and ground state.", "In a crystal of molecules, the gap in r²SCAN+rVV10 was typically 35 to 45% narrower than by G₀W₀ in our tests."], "caution": "The crystal's structure or ground state is in some doubt; see the notes after the results.", "values": {"mean_charges_e": {"C": 0.21, "H": 0.08, "O": -1.17, "N": -1.28}, "charges_of_unlike_sites_e": {"C1": 0.41, "C2": -0.02, "C3": -0.01, "C4": -0.04, "C5": 0.41, "C6": -0.02, "C7": 0.49, "C8": 0.82, "C9": 1.67, "C10": -0.03, "C11": -0.05, "C12": -0.05, "C13": -0.02, "C14": -0.02, "C15": -0.02, "C16": 0.04, "C17": -0.02, "H1": 0.07, "H2": 0.06, "H3": 0.06, "H4": 0.48, "H5": 0.04, "H6": 0.01, "H7": 0.03, "H8": 0.06, "H9": 0.02, "H10": 0.06, "H11": 0.08, "H12": 0.12, "H13": 0.04, "H14": 0.04, "H15": 0.06, "O1": -1.15, "O2": -1.12, "O3": -1.23}, "mean_basin_volumes_Å3": {"C": 9.7, "H": 6.6, "O": 15.9, "N": 13.4}}, "structure": {"cell": {"a": 7.182, "b": 8.894, "c": 11.422, "alpha": 88.33, "beta": 77.23, "gamma": 68.39}, "sites": [["C", "2i", 0.0403, 0.1692, 0.1869], ["C", "2i", 0.0822, 0.6169, 0.2135], ["C", "2i", 0.1668, 0.0419, 0.0874], ["C", "2i", 0.1235, 0.5817, 0.0901], ["C", "2i", 0.2121, 0.511, 0.2789], ["C", "2i", 0.2447, 1.0008, 0.4678], ["C", "2i", 0.3082, 0.1279, 0.4335], ["C", "2i", 0.3398, 0.3758, 0.4364], ["C", "2i", 0.3003, 0.7226, 0.6991], ["C", "2i", 0.2895, 0.4463, 0.0332], ["C", "2i", 0.3375, 0.8585, 0.3944], ["C", "2i", 0.3784, 0.3741, 0.2221], ["C", "2i", 0.4449, 0.0268, 0.74], ["C", "2i", 0.4192, 0.3411, 0.0997], ["C", "2i", 0.4619, 0.1158, 0.3317], ["C", "2i", 0.4831, 0.2786, 0.3181], ["C", "2i", 0.5084, 0.1558, 0.7079], ["H", "2i", 0.0487, 0.279, 0.742], ["H", "2i", 0.0362, 0.29, 0.1632], ["H", "2i", 0.0958, 0.1412, 0.2694], ["H", "2i", 0.0812, 0.5965, 0.4589], ["H", "2i", 0.0229, 0.661, 0.0373], ["H", "2i", 0.1071, 0.0689, 0.0061], ["H", "2i", 0.1702, 0.9223, 0.1144], ["H", "2i", 0.1266, 0.0132, 0.5485], ["H", "2i", 0.3243, 0.0383, 0.067], ["H", "2i", 0.325, 0.0375, 0.8194], ["H", "2i", 0.2912, 0.7565, 0.4182], ["H", "2i", 0.4177, 0.3962, 0.5022], ["H", "2i", 0.3196, 0.4241, 0.9368], ["H", "2i", 0.4359, 0.2692, 0.7618], ["H", "2i", 0.4501, 0.7638, 0.9439], ["O", "2i", 0.1696, 0.827, 0.7885], ["O", "2i", 0.2257, 0.2748, 0.4942], ["O", "2i", 0.2533, 0.6363, 0.6409], ["N", "2i", 0.2067, 0.5218, 0.4]], "relaxed_in": "r²SCAN+rVV10", "starting_structure": "a measured one from the Crystallography Open Database"}, "ground_state": {"method": "r²SCAN+rVV10", "program": "our DFT code", "energy_above_hull_meV_per_atom": 195, "magnetic_order": "none"}, "notes_on_the_results": {"notes": ["The remaining notes are on the crystal's structure and ground state.", "The crystal's relaxation moved far from the starting structure.", "Its volume ends 5% smaller than in the measured structure from which it began. The calculation leaves out thermal and zero-point expansion."]}, "run_times": {"this_property": ["Our DFT code, r²SCAN+rVV10 single point with Bader charges (72 atoms, 72 k-points): 65 s on 16 vCPUs (Intel Xeon)."]}}